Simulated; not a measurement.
{"formula": "Mg4Ag2Au", "space_group": "R-3m", "property": "orbital make-up of the electronic states", "method": {"name": "r²SCAN, with Löwdin's projections of the states", "program": "our DFT code", "known_error": "In our tests on 61 crystals, our DFT code and VASP agreed within 0.05 eV on a centre and 1 point on a share nine times in ten, but another choice of orbitals often changes a share by 10 to 60% of itself, and typically moves a centre by 0.1 eV, or by 0.3 for an early metal's d and 0.7 for a metal's p."}, "notes": ["Our DFT code projects the states on free atoms' orbitals, made orthogonal by Löwdin's method, and our own script averages over energy, so counts and shares are approximate.", "A shell's centre is the mean energy of the middle 80% of its filled states, over all its element's atoms, and its marks are the means around their 10% and 90% points. Its count includes its share of the bonds, so a formally empty shell has one too.", "Energies are from the Fermi level, and states are counted down to −12 eV. A shell may have gaps between its marks, so its centre is a mean and needn't be a level. Weight in a distant band can pull a mark far out, and the centre too.", "Densities of states are of both spins, and are converged to about 5%, except beside narrow peaks and in dips. Those at the Fermi level are averaged over about 0.1 eV, so beside a steep edge they take in its tail.", "These states are calculated without spin–orbit coupling, which would split Au 5d."], "caution": "Some of these results are doubtful; see the notes after them.", "values": {"filled_shells": {"Ag 4d": {"electrons_per_atom": 9.9, "centre_eV": -5.51, "lower_mark_eV": -6.1, "upper_mark_eV": -4.7}, "Au 5d": {"electrons_per_atom": 9.8, "centre_eV": -5.15, "lower_mark_eV": -6.1, "upper_mark_eV": -4.2}}, "states_at_the_fermi_level_per_eV_per_atom": 0.25, "mean_states_per_eV_per_atom_in_ranges_from_the_fermi_level": {"−1.5 to 0 eV": 0.32, "−0.3 to 0 eV": 0.27, "0 to 0.3 eV": 0.26, "0 to 1.5 eV": 0.29}, "shares_at_the_fermi_level_percent": {"Au 5d": 2, "Ag 4d": 2, "the rest": 96}, "states_at_the_fermi_level_per_eV_per_atom_of_its_element": {"Ag 4d": 0.017, "Au 5d": 0.037}}, "structure": {"cell": {"a": 4.623, "c": 22.241}, "sites": [["Mg", "6c", 0, 0, 0.1272], ["Mg", "6c", 0, 0, 0.3774], ["Ag", "6c", 0, 0, 0.2524], ["Au", "3a", 0, 0, 0]], "relaxed_in": "r²SCAN", "starting_structure": "a calculated one from the Alexandria database"}, "ground_state": {"method": "r²SCAN", "program": "our DFT code", "energy_above_hull_meV_per_atom": 75, "magnetic_order": "none"}, "notes_on_the_results": {"notes": ["Within 1.5 eV of the Fermi level the density of states, per eV and atom and averaged over about 0.1 eV, is highest (0.36) at −0.45 eV. Within 1.5 eV of the Fermi level it is lowest (0.25) at +0.05 eV.", "The rest of the states lies in shells that aren't named, such as most elements' outer s, or in no orbital, as between the atoms. At the Fermi level it is so large that the named shells are a poor description. Most metals' empty p shells aren't projected on, so their neighbours' counts and shares take in part of that weight."]}, "run_times": {"this_property": ["Our DFT code, r²SCAN single point with density of states (7 atoms, 9×9×9 k-mesh, 17×17×17 k-mesh for the density of states): 18 s on 16 vCPUs (AMD EPYC)."]}}